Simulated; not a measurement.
{"formula": "YMgCuP2", "space_group": "P3m1", "property": "Pockels effect", "method": {"name": "r²SCAN perturbation theory for χ⁽²⁾, the Raman tensors, the Born charges and the vibrations at Γ, in a clamped cell at 0 K and at low optical frequency", "program": "The DFT code, with our own scripts for combining those by Veithen, Gonze and Ghosez's formula", "known_error": "In our tests on three crystals whose gaps in r²SCAN are under 1.5 eV, CdSe's r was 0.9 times the measured one, GaAs's 1.4 times, and CuCl's had the wrong sign."}, "notes": ["r is in Voigt's notation, with x along a and z along c. Symmetry gives the entries that aren't listed, and all change sign in the inverted crystal.", "Each largest value is over all polarisations of the light and directions of the field. The field's sense, which isn't given, is the one that makes r positive, and its parts' signs follow that.", "A field E changes the refractive index n by −n³rE/2.", "Copper's filled 3d levels lie too high in r²SCAN, which often makes the gap far too narrow, so the electrons' response may be several times too large."], "caution": "The crystal's structure or ground state is in some doubt; see the notes after the results.", "values": {"largest_r_pm_per_V": 2.81, "largest_n3r_pm_per_V": 118, "largest_n3r_over_the_permittivity_along_the_field_pm_per_V": 5.02, "of_the_largest_r": {"light_polarised": "at θ = 87° from z and φ = −30° from x", "field": "at θ = 10° from z and φ = −30° from x", "electrons_part_pm_per_V": -0.31, "ions_part_pm_per_V": 3.12, "clamped_permittivity_along_the_field": 23.5, "vibrations_that_give_most": [{"frequency_cm-1": 229, "part_pm_per_V": 1.69, "kinetic_energy": "51% on Y and 44% on P"}, {"frequency_cm-1": 93, "part_pm_per_V": 1.44, "kinetic_energy": "70% on Cu and 20% on P"}]}, "r_pm_per_V": {"r13": -2.78, "r51": -0.88, "r33": -0.37, "r22": -0.36}, "electrons_parts_pm_per_V": {"r13": 0.4, "r51": 0.4, "r33": 0.79, "r22": -0.57}, "ions_parts_pm_per_V": {"r13": -3.18, "r51": -1.28, "r33": -1.16, "r22": 0.21}, "refractive_indices_for_light_polarised": {"across c": 3.473, "along c": 3.489}}, "structure": {"cell": {"a": 4.022, "c": 6.752}, "sites": [["Y", "1a", 0, 0, 0], ["Mg", "1b", "1/3", "2/3", 0.3996], ["Cu", "1c", "2/3", "1/3", 0.6759], ["P", "1b", "1/3", "2/3", 0.767], ["P", "1c", "2/3", "1/3", 0.2575]], "relaxed_in": "r²SCAN", "starting_structure": "a calculated one, made by putting other elements into a structure from the Materials Project or the Crystallography Open Database and relaxing it with the learned potential PET-OMat"}, "ground_state": {"method": "r²SCAN", "program": "dft", "energy_above_hull_meV_per_atom": 0, "magnetic_order": "none"}, "notes_on_the_results": {"notes": ["The electrons' response keeps r²SCAN's own gap, which is about 0.4 eV on its k-mesh, though a mesh can miss the band edges. The cell is clamped, as above its acoustic resonances, so the part that a piezoelectric strain adds is left out.", "The product n³r is largest for about the same light and field as r.", "The ratio of n³r to the clamped permittivity along the field is largest for about the same light and field as r.", "The remaining notes are on the crystal's structure and ground state.", "In r²SCAN, a gap as narrow as this crystal's is often half the real one, or less."]}, "run_times": {"this_property": ["r²SCAN DFPT Raman tensors and χ⁽²⁾ with their ground state (5 atoms, 144 k-points, 1,352-point k-mesh for the density and further k-points of its own for the field's response): 81 s on 16 vCPUs (AMD EPYC).", "r²SCAN DFPT Γ-point phonons, permittivity and Born charges with their ground state (5 atoms, 288 k-points, 1,125-point k-mesh for the density and further k-points of its own for the field's response): 37 s on 16 vCPUs (AMD EPYC).", "Together these used 31 vCPU-minutes."]}}